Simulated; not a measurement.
{"formula": "Ag3ScCl6", "space_group": "R-3", "property": "effective masses", "method": {"name": "r²SCAN without spin–orbit coupling or phonons, as the bare bands' conductivity masses, averaged over each edge's carriers at 300 K", "program": "The DFT code and BoltzTraP2 26.3.1"}, "notes": ["A carrier's mass is the harmonic mean over directions.", "The distance to the next band is the least at one k-point, among the states within 0.1 eV of the edge.", "Spin–orbit coupling splits a degenerate valence top, and can make the holes' density-of-states mass lighter.", "Coordinates of k are in the reciprocal axes of the conventional cell.", "The remaining notes are on the crystal's structure and ground state.", "r²SCAN puts Cu's and Ag's filled d levels too high, so such a compound's gap is typically 1 to 2 eV too narrow, and can close."], "caution": "Some of these results are doubtful; see the notes after them.", "values": {"electron_mass_mₑ": 3.5, "electron_masses_by_direction_mₑ": {"in the ab plane": 2.4, "along c": 25}, "electron_density_of_states_mass_mₑ": 8.0, "effective_density_of_conduction_states_at_300_K_per_cm3": 5.7e+20, "conduction_bottom_at": "zone-boundary point k = (0, 0.5, 1)", "distance_to_the_next_conduction_band_eV": 0.05, "hole_mass_mₑ": 2.7, "hole_masses_by_direction_mₑ": {"in the ab plane": 2.2, "along c": 5.7}, "hole_density_of_states_mass_mₑ": 7.7, "effective_density_of_valence_states_at_300_K_per_cm3": 5.4e+20, "valence_top_at": "zone-boundary point k = (0, 0, 1.5)", "distance_to_the_next_valence_band_eV": 0.0}, "structure": {"cell": {"a": 6.806, "c": 17.672}, "sites": [["Ag", "3a", 0, 0, 0], ["Ag", "6c", 0, 0, 0.2929], ["Sc", "3b", 0, 0, 0.5], ["Cl", "18f", 0.0212, 0.3091, 0.5821]], "relaxed_in": "r²SCAN", "starting_structure": "a calculated one, made by putting other elements into a structure from the Materials Project or the Crystallography Open Database and relaxing it with the learned potential PET-OMat"}, "ground_state": {"method": "r²SCAN", "program": "dft", "energy_above_hull_meV_per_atom": 14, "magnetic_order": "none"}, "notes_on_the_results": {"notes": ["Two bands meet at the valence top, to within 5 meV."], "on_the_method": {"known_error": "We have no test on bands as narrow as its electrons', whose masses depend strongly on the functional, and whose real carriers often hop as small polarons, while in our tests the holes' masses of nine semiconductors were 13% off HSE06's."}}, "run_times": {"this_property": ["r²SCAN single point with band energies, 2 runs (10 atoms, 50 k-points): 6 s (bands at 40 k-points) and 7 s (bands at 38 k-points) on 4 vCPUs (AMD EPYC).", "r²SCAN single point with band energies, 4 runs (10 atoms, 50 k-points): from 10 s (bands at 320 k-points) to 24 s (bands at 262 k-points) on 16 vCPUs (Intel Xeon), summing to 65 s.", "BoltzTraP2, band interpolation and Boltzmann transport (10 atoms, 9 bands, 592 irreducible k-points): 24 s on 4 vCPUs (Intel Xeon).", "Together these used 20 vCPU-minutes."]}}